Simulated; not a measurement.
{"formula": "Ta2NiB3", "space_group": "Fmmm", "property": "relaxed structure and formation energy", "method": {"name": "r²SCAN", "program": "dft", "known_error": "On alloys and other crystals with few anions or none in our tests, it missed measured formation enthalpies by 0.05 eV per atom and volumes by 1.5% on average. Its competing phases and elements may have used any of our builds. Put on one zero, their energies agreed within 0.13 meV per atom in nine of ten, but about one magnetic run in fifty ended in another state."}, "notes": ["A learned potential took the relaxation's first steps, and DFT finished it. No distortion of lower symmetry was looked for, except any that an order of spins or orbitals brings, so the crystal may be unstable against one.", "The values with spin–orbit coupling rest on a further run, with no atom moved. All the others leave it out.", "The hull is built from a list of measured and predicted phases of these elements, in the same method. Most of those were relaxed by a learned potential and then loosely by DFT, which in a few left the potential's cell as it was.", "In our tests the cohesive energies of 22 transition metals missed by 0.4 eV per atom on average, and a compound carries its elements' errors in proportion.", "The states at the Fermi level are averaged over about 0.1 eV.", "A label such as Ta1 counts that element's sites, in the structure's order.", "The formation energy is relative to bcc Ta, ferromagnetic fcc Ni and α-rhombohedral B.", "Our list of phases has no other structure of this formula, so none was compared."], "values": {"formation_energy_eV_per_atom": -0.673, "energy_above_hull_meV_per_atom": 71, "cohesive_energy_eV_per_atom": 7.2, "band_gap_eV": 0.0, "states_at_fermi_level_per_eV_per_atom": 0.15, "unenhanced_sommerfeld_coefficient_mJ_per_K2_per_mol_of_atoms": 0.36, "density_g_per_cm3": 12.28, "volume_Å3_per_atom": 10.21, "magnetic_order": "none", "formation_energy_with_spin_orbit_eV_per_atom": -0.67, "band_gap_with_spin_orbit_eV": 0.0, "states_at_fermi_level_with_spin_orbit_per_eV_per_atom": 0.15, "dimensions_of_bonding": 3, "is_polar": false, "nearest_neighbours_Å": {"B–B": 1.78, "Ni–B": 1.97, "Ta–B": 2.4, "Ta–Ni": 2.51}, "neighbours": {"Ta1": "4 Ni at 2.51 Å, 8 B at 2.55 Å and 8 Ta (4 at 3.26, 2 at 3.27 and 2 at 3.32 Å)", "Ta2": "10 B (2 at 2.40, 4 at 2.41 and 4 at 2.58 Å), 2 Ni at 2.55 Å and 7 Ta (1 at 3.23, 4 at 3.26 and 2 at 3.27 Å)", "Ni": "3 B (1 at 1.97 and 2 at 1.99 Å) and 6 Ta (4 at 2.51 and 2 at 2.55 Å) [NiB₃ trigonal plane]", "B1": "2 B at 1.78 Å (120° apart), 1 Ni at 1.97 Å and 6 Ta (2 at 2.40 and 4 at 2.55 Å)", "B2": "2 B at 1.78 and 1.79 Å (120° apart), 1 Ni at 1.99 Å and 6 Ta (2 at 2.41, 2 at 2.55 and 2 at 2.58 Å)"}, "shortest_distances_of_other_pairs_Å": {"Ni–Ni": 3.76}, "lowest_mixture_of_other_formulas": [{"formula": "TaNiB2", "space_group": "Pnma", "share_of_atoms": 0.667, "formation_energy_eV_per_atom": -0.674, "structure_is_from": "the Materials Project"}, {"formula": "TaB", "space_group": "Cmcm", "share_of_atoms": 0.333, "formation_energy_eV_per_atom": -0.884, "structure_is_from": "the Materials Project"}], "energy_above_that_mixture_meV_per_atom": 71}, "structure": {"cell": {"a": 6.531, "b": 6.646, "c": 11.293}, "sites": [["Ta", "8f", 0.25, 0.25, 0.25], ["Ta", "8h", 0, 0.2427, 0], ["Ni", "8i", 0, 0, 0.3325], ["B", "8i", 0, 0, 0.1579], ["B", "16n", 0.237, 0, 0.0793]], "relaxed_in": "r²SCAN", "before_relaxation": {"source": "a calculated one from the Alexandria database", "space_group": "Fmmm", "cell": {"a": 6.568, "b": 6.699, "c": 11.336}, "sites": [["Ta", "8f", 0.25, 0.25, 0.25], ["Ta", "8h", 0, 0.242, 0], ["Ni", "8i", 0, 0, 0.3327], ["B", "8i", 0, 0, 0.1574], ["B", "16n", 0.236, 0, 0.0793]]}}, "notes_on_the_results": {"notes": ["No lower state came from starting with parallel or opposed spins.", "Its electrons could fill whole bands, but these overlap the next by at least 1.15 eV."]}, "run_times": {"relaxation_and_ground_state": ["The learned potential PET-OMat, first guess at the structure, which DFT may not use (12 atoms): 19 s on 4 vCPUs (Intel Xeon).", "r²SCAN single point, 6 runs (12 atoms): from 7 s (75 k-points, spin-polarised) to 26 s (256 k-points, spin-polarised, light settings) on 4 vCPUs (AMD EPYC), summing to 98 s.", "r²SCAN single point, 5 runs: from 9 s (12 atoms, 864 k-points) to 22 s (24 atoms, 128 k-points, spin-polarised, light settings) on 16 vCPUs, summing to 72 s.", "r²SCAN relaxation, 2 runs (12 atoms, 5 steps): 10 s (360 k-points) and 13 s (864 k-points) on 16 vCPUs.", "r²SCAN single point with band energies (12 atoms, 360 k-points, bands at 266 k-points): 11 s on 16 vCPUs (Intel Xeon).", "r²SCAN single point with density of states (12 atoms, 147 k-points, 1,176-point k-mesh for the density of states): 8 s on 16 vCPUs (AMD EPYC).", "r²SCAN+SOC single point with density of states (12 atoms, 147 k-points, 1,176-point k-mesh for the density of states): 23 s on 16 vCPUs (Intel Xeon).", "Together these used 44 vCPU-minutes."]}}